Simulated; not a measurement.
{"material": "amorphous Si₅₃Al₂₅Zr₂₂ oxynitride with 47% N", "family": "silicate glasses and oxynitrides", "design": {"base": "Si", "second": "Al", "second_percent": 25, "third": "Zr", "third_percent": 22, "fourth": null, "fourth_percent": 0, "nitrogen": 47}, "nominal_atomic_percent": {"Al": 9.93, "N": 28.34, "O": 31.95, "Si": 21.05, "Zr": 8.74}, "method": "One cell of this glass, which learned potentials quenched from the melt and DFT then relaxed. One cell's values scatter about the glass's. Springs kept the hot anions from pairing. So fast a quench leaves more disorder than a real glass has, and the composition may really crystallise or unmix. VASP then calculated the cells in r²SCAN+rVV10 at one k-point, without spin. A cell counts as relaxed if no force is over 0.15 eV/Å. A learned potential proposes how the ions follow a strain or a field, and directions in which it slides are pinned. That can leave one cell's modulus a fifth too high. The moduli are Voigt's averages, an upper bound. Neighbours are counted within 1.32 times the cation's usual distance to its three nearest anions, and their means are over the cations. The mean bond length averages each kind of bond's median. The formation energy is from the elements' crystals and molecules, whose runs had their own cutoff and k-meshes, with no correction. The electrons' responses are plain r²SCAN's. The spectrum is of independent electrons on a finer mesh, with the empty bands raised by HSE06's shift. Tauc's line is fitted where α is 30,000 to 200,000 per cm, and no gap is given where it ends well below the cells' lowest transitions. The index is at 633 nm, from ε∞ in a finite field, with that spectrum's dispersion.", "check_against_measurements": {"summary": "Against measurements on dense films and bulk glasses of oxides and oxynitrides, this method's mean error, and its root-mean-square error in a change, were: density 1% low and 5% (45 cases); Young's modulus 18% low and 21% (29 cases); index 1% high and 3% (34 cases); dielectric constant κ 3% low and 37% (76 cases); Tauc gap 13% low and 23% (31 cases, and 1 with no value). Over amorphous materials of all sorts, they were 1% high and 2% for 50 bond lengths, and 1% high and 13% for 53 coordination numbers. No formation energy or thermal conductivity was compared.", "properties": {"density": {"bar": "met", "least_change_taken_as_resolved": "12%"}, "Young's modulus": {"bar": "missed, with an error in a change of 21% (23% among films), against a bar of 11% and 64% for predicting no change", "least_change_taken_as_resolved": "26%"}, "refractive index": {"bar": "missed, with an error in a change of 4.1% among films, against a bar of 3.5% and 19% for predicting no change", "least_change_taken_as_resolved": "7%"}, "dielectric constant κ": {"bar": "missed, with an error in a change of 37% (45% among films), against a bar of 15% and 90% for predicting no change", "least_change_taken_as_resolved": "45%"}, "Tauc gap": {"bar": "missed, with an error in a change of 23%, against a bar of 9% and 39% for predicting no change", "least_change_taken_as_resolved": "26%"}, "mean bond length": {"bar": "missed, with an error in a change of 2.7% among films, against a bar of 2% and 22% for predicting no change", "least_change_taken_as_resolved": "4%"}, "mean coordination number": {"bar": "missed, with an error in a change of 13% (15% among films), against a bar of 10% and 69% for predicting no change", "least_change_taken_as_resolved": "17%"}}}, "atoms_in_the_cell": {"Al": 11, "N": 29, "O": 33, "Si": 21, "Zr": 9}, "density_g_per_cm3": 3.517, "youngs_modulus_gpa": 143.067, "mean_coordination": 4.463, "mean_bond_length_angstrom": 1.858, "formation_energy_ev_per_atom": -2.216, "bulk_modulus_gpa": 114.304, "shear_modulus_gpa": 55.392, "failures": [], "structure_from_the_learned_potential": {"cubic_cell_side_angstrom": 10.785, "positions_angstrom": {"Al": [[4.395, 2.396, 8.869], [2.862, 7.435, 7.235], [5.904, 9.527, 0.661], [1.887, 9.977, 4.488], [1.715, 9.52, 1.566], [3.073, 10.698, 10.129], [7.312, 6.581, 10.749], [8.214, 9.463, 9.51], [9.736, 8.57, 4.944], [10.585, 10.657, 10.72], [2.283, 2.979, 0.291]], "N": [[2.998, 8.934, 3.182], [2.883, 0.063, 5.793], [5.035, 3.412, 2.861], [9.422, 1.261, 0.337], [5.882, 2.186, 7.745], [0.787, 3.821, 6.343], [6.985, 8.661, 8.339], [8.364, 9.623, 3.986], [5.341, 10.072, 4.572], [1.764, 6.363, 4.077], [4.229, 7.627, 8.551], [7.665, 10.073, 0.557], [8.173, 6.609, 1.758], [7.736, 0.477, 9.093], [6.127, 8.484, 2.832], [2.634, 5.537, 7.231], [7.502, 5.079, 9.665], [3.432, 8.205, 5.674], [4.326, 6.36, 3.521], [4.795, 9.734, 9.897], [10.131, 9.641, 9.211], [3.616, 1.72, 10.403], [1.108, 7.792, 7.84], [5.706, 7.636, 0.387], [2.397, 4.474, 1.493], [4.841, 10.638, 1.759], [9.968, 5.752, 8.492], [6.682, 2.293, 0.27], [3.037, 2.535, 7.563]], "O": [[2.259, 10.71, 8.419], [3.545, 6.412, 10.632], [7.477, 0.449, 6.357], [0.583, 2.935, 10.749], [0.41, 9.495, 5.335], [0.735, 1.153, 6.849], [10.65, 9.181, 1.087], [1.517, 0.084, 0.312], [6.856, 8.044, 5.593], [1.23, 10.719, 2.973], [10.142, 5.248, 3.17], [1.361, 1.994, 4.476], [9.112, 3.924, 1.229], [2.633, 2.009, 2.101], [5.052, 3.861, 9.713], [8.641, 7.777, 10.313], [6.157, 5.016, 0.889], [10.722, 2.232, 2.41], [9.146, 8.717, 6.673], [2.806, 8.807, 0.246], [2.468, 4.444, 9.741], [0.936, 6.486, 0.168], [10.2, 6.735, 5.365], [5.392, 4.778, 7.255], [3.272, 3.803, 5.172], [10.273, 7.906, 3.29], [7.459, 4.65, 3.272], [9.645, 2.006, 5.211], [7.978, 3.871, 7.328], [6.51, 3.236, 5.286], [7.252, 1.934, 3.23], [4.988, 10.014, 7.232], [7.808, 6.38, 7.207]], "Si": [[2.528, 3.89, 6.574], [2.401, 1.016, 7.146], [6.739, 9.042, 4.323], [6.977, 0.974, 7.769], [3.114, 7.392, 4.137], [7.797, 0.995, 10.739], [2.218, 5.497, 0.223], [8.349, 5.212, 8.216], [6.521, 3.933, 10.506], [6.4, 3.584, 6.871], [4.685, 9.569, 3.028], [0.347, 2.336, 5.707], [6.488, 3.331, 3.655], [4.13, 7.972, 10.381], [7.701, 7.959, 6.993], [8.769, 5.087, 2.317], [4.206, 9.782, 5.831], [10.141, 2.663, 0.933], [5.339, 9.0, 8.458], [0.133, 6.482, 3.866], [1.316, 1.589, 2.916]], "Zr": [[0.409, 9.683, 7.493], [3.299, 4.533, 3.328], [10.602, 7.394, 9.624], [8.187, 0.896, 4.591], [4.124, 5.418, 8.713], [4.827, 1.854, 1.421], [0.437, 5.806, 6.911], [8.797, 8.615, 1.855], [5.943, 6.4, 2.346]]}}, "structure_relaxed_by_dft": {"cubic_cell_side_angstrom": 10.765, "positions_angstrom": {"Al": [[4.394, 2.388, 8.851], [2.845, 7.418, 7.239], [5.898, 9.504, 0.683], [1.868, 9.997, 4.475], [1.705, 9.5, 1.559], [3.075, 10.668, 10.115], [7.282, 6.552, 10.739], [8.186, 9.429, 9.496], [9.714, 8.569, 4.93], [10.573, 10.637, 10.686], [2.282, 2.965, 0.273]], "N": [[2.985, 8.933, 3.195], [2.891, 0.088, 5.763], [5.018, 3.446, 2.857], [9.406, 1.261, 0.316], [5.87, 2.171, 7.724], [0.787, 3.816, 6.328], [6.968, 8.623, 8.316], [8.349, 9.608, 3.968], [5.337, 10.065, 4.572], [1.763, 6.362, 4.093], [4.216, 7.607, 8.549], [7.649, 10.06, 0.56], [8.169, 6.596, 1.765], [7.713, 0.46, 9.065], [6.111, 8.478, 2.82], [2.625, 5.522, 7.227], [7.473, 5.077, 9.625], [3.447, 8.19, 5.692], [4.31, 6.359, 3.523], [4.791, 9.705, 9.891], [10.092, 9.612, 9.192], [3.619, 1.71, 10.384], [1.097, 7.775, 7.846], [5.702, 7.617, 0.4], [2.385, 4.449, 1.502], [4.825, 10.626, 1.758], [9.964, 5.724, 8.49], [6.668, 2.284, 0.257], [3.026, 2.527, 7.566]], "O": [[2.269, 10.67, 8.396], [3.547, 6.394, 10.635], [7.474, 0.428, 6.327], [0.581, 2.939, 10.708], [0.405, 9.495, 5.322], [0.73, 1.145, 6.834], [10.634, 9.159, 1.071], [1.52, 0.086, 0.304], [6.853, 8.009, 5.563], [1.206, 10.707, 2.952], [10.133, 5.232, 3.171], [1.341, 1.99, 4.464], [9.079, 3.922, 1.214], [2.626, 1.995, 2.085], [5.044, 3.853, 9.693], [8.608, 7.753, 10.304], [6.17, 5.011, 0.885], [10.689, 2.248, 2.395], [9.132, 8.711, 6.66], [2.809, 8.792, 0.271], [2.486, 4.428, 9.731], [0.94, 6.475, 0.179], [10.159, 6.733, 5.348], [5.382, 4.758, 7.22], [3.285, 3.789, 5.177], [10.262, 7.903, 3.272], [7.458, 4.64, 3.285], [9.605, 2.016, 5.205], [7.977, 3.85, 7.309], [6.531, 3.184, 5.269], [7.212, 1.93, 3.17], [4.979, 10.009, 7.234], [7.827, 6.356, 7.169]], "Si": [[2.526, 3.881, 6.573], [2.404, 1.011, 7.13], [6.726, 9.03, 4.314], [6.947, 0.94, 7.737], [3.111, 7.397, 4.158], [7.782, 0.99, 10.706], [2.22, 5.481, 0.234], [8.349, 5.194, 8.193], [6.519, 3.922, 10.477], [6.399, 3.56, 6.855], [4.668, 9.561, 3.033], [0.331, 2.334, 5.703], [6.476, 3.328, 3.643], [4.131, 7.954, 10.38], [7.692, 7.936, 6.971], [8.758, 5.08, 2.316], [4.199, 9.774, 5.825], [10.113, 2.664, 0.909], [5.328, 8.975, 8.448], [0.132, 6.481, 3.86], [1.3, 1.597, 2.899]], "Zr": [[0.385, 9.672, 7.487], [3.274, 4.537, 3.34], [10.572, 7.376, 9.62], [8.154, 0.909, 4.553], [4.132, 5.411, 8.694], [4.815, 1.857, 1.425], [0.43, 5.793, 6.895], [8.779, 8.603, 1.846], [5.922, 6.382, 2.356]]}}, "run_times": ["melt and quench on the learned potential PET-MAD-S 1.6 (with VASP's single points, to correct its pressure), 6 runs (98 to 103 atoms): 2,634 to 2,880 s each on 4 vCPUs (Intel Xeon).", "r²SCAN+rVV10 relaxation in VASP, 6 runs (98 to 103 atoms): 170 to 1,460 s each on 16 vCPUs (AMD EPYC, Intel Xeon).", "r²SCAN response to a field in VASP, 4 runs (98 to 101 atoms): 1,218 to 1,681 s each on 16 vCPUs (AMD EPYC, Intel Xeon).", "r²SCAN+rVV10 force constants in VASP, 4 runs (98 to 101 atoms): 388 to 632 s each on 16 vCPUs (AMD EPYC, Intel Xeon).", "r²SCAN+rVV10 elastic constants in VASP, 5 runs (98 to 103 atoms): 496 to 1,108 s each on 16 vCPUs (AMD EPYC, Intel Xeon).", "HSE06 levels in VASP, 4 runs (98 to 101 atoms): 108 to 175 s each on 16 vCPUs (AMD EPYC, Intel Xeon).", "r²SCAN optical spectrum in VASP, 4 runs (98 to 101 atoms): 463 to 663 s each on 16 vCPUs (AMD EPYC, Intel Xeon).", "r²SCAN+rVV10 elastic constants in VASP, with no result: 715 s on 16 vCPUs (Intel Xeon)."]}